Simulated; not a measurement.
{"material": "amorphous SiO₂/largely crystalline HfO₂ with an oxide layer of 75% P and 25% Ta", "family": "dipole layers between amorphous silica and largely crystalline hafnia", "design": {"dopant": "Ta", "codopant": "P", "share": 75}, "added_cations_1e14_per_cm2": {"P": 5.44, "Ta": 1.81}, "method": "Learned potentials made this structure. NEP89 quenched the two films, and PET-MAD relaxed them, and then, with every mass set to 25 u, melted the middle of the stack at 5000 K, held it at 3200 K for 4.5 ps, cooled it to 1400 K in 9 ps and then to 100 K, and relaxed it. r²SCAN at 500 eV (PAW, Γ point, dipole correction) then relaxed it for up to 12 steps, towards 0.12 eV/Å. Atoms tagged 0 stayed where the potentials put them, and those tagged 2 moved as one body. The undoped stacks' and crystalline oxides' values were calculated beforehand in the DFT code, with the same PAW files. A threshold shift is the vacuum step of a blank, which is the same stack with a layer of HfO₂, less this stack's. In trials with P alone, no chain of bonds joined the silica to the hafnia in 3 of 16 cells. The shift of such a cell is that of two separate faces with the oxide between them, and not of a bonded gate stack.", "check_against_measurements": "This method missed its check: for six elements, differences between mean shifts were 0.32 V off, where 0.25 was allowed and predicting no change gives 0.44. That supports a large change's direction, and not its size. The other quantities are unchecked.", "limits": "There is no silicon channel, gate metal or fixed charge, and the layer was put at the interface by hand. The potentials have no explicit long-range electrostatics. PET-MAD's energies favour large dipoles more than r²SCAN's do, so it probably exaggerates differences between layers. The slab's free faces can set its gap. The melt's height is fixed by an assumed volume for each oxide, which the added thickness mostly repeats.", "note": "This is one small glass. Its step scatters from glass to glass by 0.6 to 1.2 V, depending on the layer, so only the mean of many is a prediction. A state's shares are as the DFT code divides it among the atoms, and another division would give other shares.", "zero_of_the_shifts": "The blank only adds HfO₂ to HfO₂, which should shift nothing, yet its vacuum step lies 0.26 ± 0.05 V from that of the stack with no layer, for an unknown cause. So the zero of these shifts is unsure by about that much, and those from the blank were mostly more negative than the measured ones.", "r2SCAN": {"vacuum_step_hafnia_less_silica_eV": -0.634, "slab_gap_eV": 3.955, "highest_filled_state_shares": {"Si": 0.0, "O": 0.95, "Hf": 0.05, "P": 0.0, "Ta": 0.0}, "lowest_empty_state_shares": {"Si": 0.0, "O": 0.34, "Hf": 0.18, "P": 0.02, "Ta": 0.46}, "threshold_shift_V": -1.458, "largest_force_left_eV_per_angstrom": 0.078, "dopants": {"P": {"effective_coordination_number": 3.86, "oxygen_bond_angstrom": 1.54, "share_of_its_oxygens_on_Si": 0.09, "share_of_its_oxygens_on_Hf": 0.5}, "Ta": {"effective_coordination_number": 4.27, "oxygen_bond_angstrom": 1.897, "share_of_its_oxygens_on_Si": 0.22, "share_of_its_oxygens_on_Hf": 0.33}}, "Si_O_Si_bridges": 46, "oxygens_on_one_Si": 4, "O_O_bonds": 0}, "structure_from_the_learned_potentials": {"cell_angstrom": [10.5, 10.5, 30.0], "elements": "Si O Si Si Si O O O O Si O O Si O O O O O Si O O Si O O Si Si O Si O Si O O O O Si O O Si O Si O O O Si Si O Si Si Si O Si O O O Si O O O O O O O O Si O O O O O Si O O O Hf Hf Hf Hf Hf Hf O Hf O Hf O O O O O Hf Hf O O O O Hf O O O Hf O O O O O Hf O O O O Hf Hf Hf Hf O O O O O O O O Hf O Hf O O O Hf O O O O Hf O O O O Hf O Hf O O Hf O O P P O P O O O P Ta O O O O O O O O P O O O O Ta O O P O", "tags": "1111011000111011111000110010011000100100011110010011110001100100001101111212212111112121222112222111121212112122121122111121122111221122222212221111111111111111111111111111", "positions_angstrom": [[8.932, 8.846, 11.39], [7.956, 10.074, 11.034], [6.377, 7.706, 11.722], [2.151, 7.05, 9.304], [8.864, 7.868, 6.234], [6.143, 1.739, 14.345], [1.259, 5.736, 9.668], [5.533, 2.681, 6.571], [7.373, 4.471, 5.931], [2.384, 2.802, 8.787], [2.684, 9.772, 12.311], [9.501, 4.27, 10.181], [5.039, 4.893, 11.689], [10.433, 10.126, 8.462], [4.268, 9.995, 10.237], [8.769, 1.451, 9.594], [9.177, 7.929, 10.068], [3.449, 1.855, 9.584], [7.869, 7.405, 9.256], [9.747, 3.645, 5.282], [7.304, 3.575, 8.375], [9.928, 2.061, 5.662], [5.864, 6.217, 12.149], [10.444, 9.41, 11.705], [4.35, 5.27, 8.691], [6.373, 3.944, 7.082], [2.074, 7.981, 10.628], [0.784, 9.171, 7.45], [3.167, 4.187, 8.572], [2.196, 4.668, 13.054], [0.917, 4.622, 12.035], [6.188, 0.344, 5.552], [8.029, 0.079, 7.398], [1.421, 7.861, 8.136], [0.596, 4.464, 10.434], [2.064, 2.247, 7.324], [4.922, 0.519, 7.905], [5.966, 2.019, 12.762], [10.311, 8.581, 6.313], [8.949, 4.845, 6.064], [3.718, 6.763, 8.771], [2.282, 5.95, 14.137], [7.898, 7.952, 12.319], [8.518, 4.536, 8.918], [4.688, 0.828, 9.438], [1.906, 10.106, 6.767], [2.13, 1.106, 6.19], [7.583, 1.076, 10.634], [5.07, 1.144, 6.405], [5.334, 5.141, 7.423], [4.258, 9.962, 11.855], [5.25, 8.75, 12.294], [6.141, 1.323, 9.949], [7.693, 5.828, 9.361], [7.746, 10.481, 5.792], [3.649, 1.097, 5.607], [9.071, 6.394, 5.559], [5.11, 4.867, 10.076], [5.547, 3.538, 12.411], [9.815, 1.931, 7.292], [0.899, 1.515, 5.192], [4.826, 0.904, 12.364], [9.45, 4.824, 7.621], [9.256, 0.728, 8.23], [8.181, 7.773, 7.719], [7.981, 8.925, 5.352], [3.473, 4.953, 12.121], [7.426, 1.853, 12.045], [8.751, 1.072, 5.075], [1.454, 8.807, 11.858], [6.537, 7.901, 10.081], [1.18, 3.08, 9.808], [0.393, 7.622, 18.173], [7.051, 9.169, 24.496], [3.459, 5.132, 20.758], [8.801, 6.584, 23.397], [5.298, 1.333, 23.394], [5.505, 2.664, 18.883], [5.298, 6.582, 23.398], [2.405, 9.518, 16.937], [7.3, 4.719, 20.85], [3.931, 9.218, 19.041], [1.899, 8.764, 18.814], [1.787, 1.215, 21.224], [1.797, 10.464, 24.865], [5.331, 1.109, 21.367], [0.054, 5.176, 22.918], [1.976, 9.15, 20.794], [0.05, 9.171, 24.497], [1.798, 6.583, 23.401], [0.046, 10.425, 22.913], [9.788, 8.752, 20.363], [7.194, 8.616, 19.568], [3.547, 10.42, 22.91], [0.05, 3.919, 24.499], [7.05, 2.446, 23.107], [1.797, 2.769, 24.922], [5.277, 9.135, 21.094], [5.332, 7.816, 19.555], [5.102, 6.413, 21.054], [6.602, 1.073, 19.166], [8.801, 8.02, 24.924], [2.688, 8.414, 14.778], [5.298, 10.461, 24.867], [3.693, 10.444, 20.781], [0.05, 7.702, 23.106], [8.81, 0.76, 21.204], [9.88, 2.045, 18.09], [8.797, 10.462, 24.871], [1.791, 2.049, 19.087], [8.8, 1.334, 23.396], [3.55, 9.169, 24.495], [0.037, 4.846, 20.846], [1.799, 8.023, 24.925], [1.034, 0.167, 18.968], [1.743, 6.042, 21.368], [7.051, 10.419, 22.911], [3.548, 7.695, 23.109], [5.398, 3.857, 20.588], [7.143, 5.977, 18.971], [8.936, 3.728, 21.232], [8.939, 7.427, 19.29], [0.049, 2.453, 23.104], [0.141, 10.404, 20.863], [5.041, 1.773, 17.025], [7.05, 7.696, 23.108], [8.796, 5.211, 24.868], [0.059, 5.88, 17.052], [8.723, 6.334, 21.146], [8.539, 7.829, 17.207], [5.299, 2.769, 24.921], [3.546, 5.168, 22.915], [6.953, 10.438, 20.726], [1.623, 3.748, 20.178], [7.047, 5.17, 22.913], [3.548, 2.446, 23.107], [5.297, 5.21, 24.871], [3.548, 3.918, 24.498], [8.801, 2.77, 24.924], [1.796, 1.335, 23.393], [3.679, 1.627, 19.388], [5.3, 8.02, 24.921], [7.05, 3.917, 24.496], [1.799, 5.212, 24.878], [9.213, 10.232, 17.266], [7.35, 4.748, 17.925], [1.617, 7.32, 14.428], [2.994, 6.734, 19.33], [2.894, 9.885, 15.571], [7.806, 1.613, 16.52], [2.173, 2.412, 17.112], [6.064, 4.23, 17.324], [3.449, 5.932, 18.021], [1.27, 2.561, 15.544], [2.167, 3.34, 13.984], [4.67, 6.74, 17.614], [10.149, 1.495, 15.676], [0.516, 7.147, 15.422], [6.878, 9.609, 16.579], [4.416, 10.11, 15.435], [2.245, 5.829, 17.101], [8.502, 5.088, 16.994], [8.367, 9.11, 16.383], [2.138, 0.542, 14.957], [8.794, 9.136, 14.984], [3.771, 4.559, 18.681], [1.08, 7.744, 13.056], [6.033, 0.77, 15.952], [0.452, 4.15, 15.972], [10.044, 5.524, 19.017], [9.252, 1.296, 16.96], [7.595, 3.634, 19.011]]}, "structure_after_r2SCAN": {"cell_angstrom": [10.5, 10.5, 30.0], "elements": "Si O Si Si Si O O O O Si O O Si O O O O O Si O O Si O O Si Si O Si O Si O O O O Si O O Si O Si O O O Si Si O Si Si Si O Si O O O Si O O O O O O O O Si O O O O O Si O O O Hf Hf Hf Hf Hf Hf O Hf O Hf O O O O O Hf Hf O O O O Hf O O O Hf O O O O O Hf O O O O Hf Hf Hf Hf O O O O O O O O Hf O Hf O O O Hf O O O O Hf O O O O Hf O Hf O O Hf O O P P O P O O O P Ta O O O O O O O O P O O O O Ta O O P O", "tags": "1111011000111011111000110010011000100100011110010011110001100100001101111212212111112121222112222111121212112122121122111121122111221122222212221111111111111111111111111111", "positions_angstrom": [[8.953, 8.853, 11.394], [7.98, 10.085, 11.036], [6.394, 7.717, 11.722], [2.156, 7.056, 9.311], [8.864, 7.868, 6.234], [6.219, 1.74, 14.348], [1.263, 5.742, 9.676], [5.533, 2.681, 6.571], [7.373, 4.471, 5.931], [2.384, 2.802, 8.787], [2.709, 9.806, 12.299], [9.509, 4.281, 10.186], [5.065, 4.894, 11.671], [10.433, 10.126, 8.462], [4.288, 10.004, 10.239], [8.779, 1.458, 9.59], [9.186, 7.941, 10.064], [3.458, 1.859, 9.581], [7.877, 7.41, 9.259], [9.747, 3.645, 5.282], [7.304, 3.575, 8.375], [9.928, 2.061, 5.662], [5.88, 6.224, 12.126], [10.468, 9.395, 11.715], [4.35, 5.27, 8.691], [6.373, 3.944, 7.082], [2.094, 7.982, 10.639], [0.784, 9.171, 7.45], [3.167, 4.187, 8.572], [2.252, 4.661, 13.036], [0.947, 4.619, 12.046], [6.188, 0.344, 5.552], [8.029, 0.079, 7.398], [1.421, 7.861, 8.136], [0.607, 4.468, 10.447], [2.064, 2.247, 7.324], [4.922, 0.519, 7.905], [6.005, 2.036, 12.777], [10.311, 8.581, 6.313], [8.949, 4.845, 6.064], [3.718, 6.763, 8.771], [2.376, 5.951, 14.104], [7.915, 7.96, 12.317], [8.523, 4.536, 8.923], [4.7, 0.836, 9.438], [1.906, 10.106, 6.767], [2.13, 1.106, 6.19], [7.597, 1.084, 10.634], [5.07, 1.144, 6.405], [5.334, 5.141, 7.423], [4.286, 9.983, 11.857], [5.271, 8.763, 12.291], [6.158, 1.321, 9.94], [7.705, 5.833, 9.364], [7.746, 10.481, 5.792], [3.649, 1.097, 5.607], [9.071, 6.394, 5.559], [5.137, 4.858, 10.058], [5.573, 3.552, 12.418], [9.815, 1.931, 7.292], [0.899, 1.515, 5.192], [4.867, 0.92, 12.361], [9.45, 4.824, 7.621], [9.256, 0.728, 8.23], [8.181, 7.773, 7.719], [7.981, 8.925, 5.352], [3.493, 4.958, 12.061], [7.452, 1.877, 12.03], [8.751, 1.072, 5.075], [1.488, 8.82, 11.872], [6.551, 7.916, 10.08], [1.182, 3.086, 9.806], [0.61, 7.634, 18.19], [7.299, 9.179, 24.547], [3.704, 5.155, 20.804], [9.049, 6.595, 23.448], [5.546, 1.343, 23.445], [5.763, 2.684, 18.932], [5.547, 6.592, 23.449], [2.624, 9.413, 16.959], [7.557, 4.739, 20.901], [4.144, 9.247, 19.105], [2.109, 8.772, 18.876], [2.034, 1.238, 21.264], [2.046, 10.474, 24.916], [5.576, 1.132, 21.408], [0.302, 5.186, 22.968], [2.21, 9.177, 20.85], [0.298, 9.182, 24.547], [2.047, 6.593, 23.452], [0.294, 10.436, 22.963], [10.085, 8.762, 20.372], [7.448, 8.641, 19.64], [3.795, 10.431, 22.961], [0.298, 3.929, 24.549], [7.298, 2.456, 23.157], [2.045, 2.78, 24.973], [5.52, 9.159, 21.137], [5.571, 7.86, 19.608], [5.337, 6.437, 21.086], [6.861, 1.094, 19.204], [9.049, 8.03, 24.974], [2.875, 8.394, 14.754], [5.547, 10.472, 24.918], [3.933, 10.466, 20.832], [0.298, 7.712, 23.157], [9.057, 0.77, 21.256], [10.066, 2.066, 18.022], [9.045, 10.472, 24.922], [2.064, 2.063, 19.122], [9.049, 1.344, 23.447], [3.798, 9.179, 24.546], [0.291, 4.868, 20.896], [2.047, 8.033, 24.976], [1.273, 0.199, 19.007], [1.994, 6.049, 21.418], [7.299, 10.429, 22.962], [3.797, 7.705, 23.16], [5.649, 3.873, 20.632], [7.391, 5.991, 19.015], [9.188, 3.752, 21.276], [9.183, 7.454, 19.323], [0.297, 2.464, 23.154], [0.391, 10.426, 20.918], [5.248, 1.782, 17.072], [7.298, 7.706, 23.158], [9.044, 5.222, 24.919], [0.302, 5.876, 17.104], [8.971, 6.356, 21.185], [8.721, 7.876, 17.262], [5.548, 2.78, 24.972], [3.794, 5.179, 22.966], [7.201, 10.466, 20.772], [1.856, 3.762, 20.198], [7.295, 5.18, 22.964], [3.796, 2.456, 23.158], [5.545, 5.221, 24.921], [3.796, 3.928, 24.549], [9.049, 2.78, 24.975], [2.045, 1.345, 23.444], [3.934, 1.651, 19.423], [5.548, 8.031, 24.972], [7.298, 3.928, 24.547], [2.047, 5.223, 24.928], [9.422, 10.256, 17.212], [7.596, 4.761, 17.974], [1.76, 7.333, 14.438], [3.202, 6.75, 19.369], [3.091, 9.837, 15.603], [7.987, 1.628, 16.471], [2.385, 2.406, 17.125], [6.316, 4.247, 17.362], [3.685, 5.957, 18.07], [1.462, 2.556, 15.563], [2.286, 3.324, 13.949], [4.897, 6.774, 17.671], [10.319, 1.523, 15.605], [0.7, 7.18, 15.477], [7.04, 9.645, 16.685], [4.607, 10.074, 15.467], [2.49, 5.836, 17.139], [8.745, 5.11, 17.043], [8.511, 9.131, 16.416], [2.318, 0.492, 15.014], [8.842, 9.125, 14.989], [4.018, 4.586, 18.728], [1.161, 7.784, 13.1], [6.207, 0.78, 15.979], [0.693, 4.163, 15.997], [10.304, 5.536, 19.061], [9.438, 1.316, 16.902], [7.845, 3.648, 19.055]]}, "run_times": ["melt and quench of 2 cells with the learned potential PET-MAD, 64 runs (172 atoms): 2,113 to 5,304 s each on 4 vCPUs (AMD EPYC, Intel Xeon).", "r²SCAN relaxation, 128 runs (172 atoms): 117 to 1,075 s each on 16 vCPUs (AMD EPYC, Intel Xeon).", "HSE06 single point, 4 runs (172 atoms): 440 to 732 s each on 16 vCPUs (AMD EPYC, Intel Xeon)."]}